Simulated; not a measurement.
{"formula": "NaTlCa2Cl8", "space_group": "P2/m", "property": "Bader charges", "method": {"name": "r²SCAN+rVV10, with Bader's analysis of the density", "program": "our DFT code", "known_error": "In our tests on over 100 crystals, our DFT code's and VASP's mean charges of an element differed by 0.01 e in the median, and by about 0.3 e at most, in perchlorates, where our DFT code's match a calculation with all the electrons."}, "notes": ["Sites are numbered by element in the order of the structure's list, and are given only where an element's atoms differ by 0.05 e or more.", "A Bader charge is not an oxidation state: in a salt it's usually smaller, and in an alloy it also counts how the atoms share the space.", "Our own script averages the atoms' charges, and gives any maximum of the density on a bond between two like atoms of a non-metal or metalloid to those atoms.", "The values leave out spin–orbit coupling.", "The remaining notes are on the crystal's structure and ground state.", "The gap of a halide in r²SCAN+rVV10 is typically 25 to 35% too narrow, by our tests."], "structure": {"cell": {"a": 6.088, "b": 8.159, "c": 6.426, "beta": 90.01}, "sites": [["Na", "1a", 0, 0, 0], ["Tl", "1b", 0, 0.5, 0], ["Ca", "2l", 0.5, 0.2453, 0.5], ["Cl", "2m", 0.2646, 0, 0.6612], ["Cl", "2n", 0.2508, 0.5, 0.656], ["Cl", "4o", 0.2384, 0.2679, 0.1503]], "relaxed_in": "r²SCAN+rVV10", "starting_structure": "a calculated one from the Alexandria database"}, "values": {"mean_charges_e": {"Na": 0.89, "Tl": 1.44, "Ca": 1.6, "Cl": -0.69}, "charges_of_unlike_sites_e": {"Cl1": -0.8, "Cl2": -0.69, "Cl3": -0.63}, "mean_basin_volumes_Å3": {"Na": 9.2, "Tl": 17.8, "Ca": 13.2, "Cl": 33.0}}, "ground_state": {"method": "r²SCAN+rVV10", "program": "our DFT code", "energy_above_hull_meV_per_atom": 24, "magnetic_order": "none"}, "run_times": {"this_property": ["Our DFT code, r²SCAN+rVV10 single point with Bader charges (12 atoms, 108 k-points): 13 s on 16 vCPUs (Intel Xeon)."]}}